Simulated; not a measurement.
{"formula": "MnPtGeO6", "space_group": "P-31c", "property": "magnetocrystalline anisotropy and orbital moments", "method": {"name": "r²SCAN with spin–orbit coupling, in the projected form, by second variation, without the spins' canting", "program": "dft", "known_error": "On insulators with first-row d³ or high-spin d⁵ ions in our tests, it missed the measured anisotropy by up to 0.35 meV per magnetic atom. On eight of those in the DFT code, second variation missed by up to 0.13 meV, which was half of that crystal's measured value, and gave the wrong sign for one with a tiny anisotropy. r²SCAN has no unique form for spins that can tilt. On 60 random magnets with small cells, in the DFT code but with older PAW data and coarser k-meshes, the spin–orbit part in its multicollinear form, which we trust less, differed from the projected form's by a median of 21%, and had the other sign for 6."}, "notes": ["These values belong to the calculated collinear order, which may well not be the real one, and another order would have others.", "The anisotropy field is 2K/M, the magnetic hardness is √(K/μ₀M²), and the bound on the energy product is for a coercivity as large as that field.", "With so heavy an element, second variation can be a third off a self-consistent result.", "None of the insulators with first-row d³ or high-spin d⁵ ions that we set against measurement had a measured anisotropy over 0.3 meV per magnetic atom. Where the calculated one was larger, PBE and r²SCAN have differed by as much as a factor of two or three.", "The anisotropy is for 0 K, and includes the dipolar energy. We haven't tested the orbital moments against measurements.", "The remaining notes are on the crystal's structure and ground state.", "In our tests on oxides, the gap in r²SCAN with a U missed measured ones by 0.5 eV on average, and was about as often too wide as too narrow.", "r²SCAN+U can choose the wrong magnetic order, or give one to a crystal that really has none."], "caution": "The crystal's structure or ground state is in some doubt; see the notes after the results.", "structure": {"cell": {"a": 4.908, "c": 8.363}, "sites": [["Mn", "2b", 0, 0, 0], ["Pt", "2c", "1/3", "2/3", 0.25], ["Ge", "2d", "2/3", "1/3", 0.25], ["O", "12i", 0.0167, 0.3438, 0.6247]], "relaxed_in": "r²SCAN+U (U = 1.7 eV on Mn)", "starting_structure": "a calculated one from the Alexandria database"}, "values": {"anisotropy_constant_MJ_per_m3": 1.06, "anisotropy_energy_meV_per_magnetic_atom": 0.58, "easy_axis": "c", "direction_is_clear_of_the_known_error": false, "anisotropy_field_T": 6.6, "magnetic_hardness_parameter": 2.88, "bound_on_the_energy_product_kJ_per_m3": 32, "spin_magnetisation_T": 0.4, "orbital_moments_μB": {"spins along c": {"Mn": -0.006}, "spins along [1 −1 0]": {"Mn": 0.01}}}, "ground_state": {"method": "r²SCAN+U", "program": "dft", "energy_above_hull_meV_per_atom": 117, "magnetic_order": "ferromagnetic", "kind_of_order_is_decided_in_this_method": false}, "notes_on_the_results": {"notes": ["Spin–orbit coupling is added to the collinear state by second variation. In r²SCAN the spin moments within atomic spheres are Mn 2.53 μB. This calculation leaves out the U, so its moments and gap differ from the ground state's. Without spin–orbit coupling, and on a rough k-mesh, the gap is about 0.4 eV.", "The easy axis comes out as c. Spins at right angles to it, along [1 −1 0], cost 0.58 meV per magnetic atom more, so K = 1.06 MJ/m³.", "In meV per magnetic atom, the energy along [1 −1 0] less that along c is made of +0.58 from spin–orbit coupling in second variation and +0.00 from the dipolar fields between the atoms (without a sample's shape). Half the change in each element's spin–orbit energy is Mn +0.31, Pt +0.31, Ge +0.00, O −0.01. That splits what two elements cause together equally between them, and would add up to the first part if second order were exact.", "Orbital moments are means over a site's atoms, projected on orthogonalised (Löwdin) atomic orbitals, in second variation, and positive where parallel to the atom's spin.", "The dipolar part is summed over the spin density of the run without spin–orbit coupling. It leaves out each atom's field on itself, taking an atom to be all the points that lie nearest to it.", "In its projected form, r²SCAN sees the spin density only along the direction that is being tested, so a tilt of the spins away from that direction has no exchange field. Symmetry lets the spins cant when they lie along some of these directions. The projected form leaves out the energy of that canting, which can exceed the whole anisotropy, and reverse its sign. Second variation in the multicollinear form, which includes canting but can also give an ion a false anisotropy, above all one of spin ½, comes out unstable, so the collinear order may be no minimum.", "The finest k-mesh has 2,560 points, with a smearing of 0.1 eV. The directions are compared by their free energies at that smearing. The PAW data and the cutoff, of 627 eV, are the defaults of the DFT code.", "The remaining notes are on the crystal's structure and ground state.", "The magnetic order is undecided, since the lowest states are too close to rank with confidence.", "The gap depends on the order: in r²SCAN+U and on the same k-points, another state, with opposed spins and no net moment, has a gap of 0.38 eV."]}, "run_times": {"this_property": ["r²SCAN single point (18 atoms, 320 k-points, spin-polarised): 67 s on 4 vCPUs (Intel Xeon).", "NumPy and SciPy, dipolar sum over the spin density: 22 s on 4 vCPUs (Intel Xeon).", "r²SCAN single point with force-theorem magnetic anisotropy, continued from the converged state, 2 runs (18 atoms, 320 k-points, 2,560-point k-mesh for the non-self-consistent bands, spin-polarised): 11 to 13 min each on 4 vCPUs (Intel Xeon).", "Together these used 1.7 vCPU-hours."]}}